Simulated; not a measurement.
{"formula": "Ca5Ge3O11", "space_group": "P-1", "property": "lattice thermal conductivity", "of": {"temperature_K": 600}, "method": {"name": "the phonons' Boltzmann equation with three-phonon, four-phonon and isotope scattering, and wave-like tunnelling between branches, on forces from r²SCAN", "program": "The DFT code, phono3py 4.13 and FourPhonon 1.3, with our own scripts for the force constants", "known_error": "In our test of r²SCAN near 300 K on 7 crystals with such strongly damped phonons, it was typically a factor of 1.4 from the measured value, and mostly too low."}, "notes": ["The conductivity is a mean over directions, for the perfect lattice as it is at 0 K, whether or not that survives to this temperature.", "The force constants were fitted to the forces in 142 randomly displaced supercells, with Born charges found by perturbation theory with r²SCAN.", "The strongest bonds set the cubic forces' share, which says little of a loosely held atom.", "The carriers' medians are weighted by the heat that each mode carries, and that of the free path needn't be the product of the other two. These medians follow whichever modes still carry the heat, so more scattering can raise them.", "Branches are counted from the lowest at each wavevector.", "The phonons' mesh has 147 wavevectors, and a listed mode's share of the heat is that of all its equivalent wavevectors together. The modes nearest Γ also stand for the longer waves that the mesh misses, so their shares, and those of the lowest frequencies, depend on the mesh. The four-phonon rates are sampled at random, so the lifetime and share of a mode that is scattered mostly that way can be far off.", "Tunnelling between branches is in the conductivity, and is left out of the shares of the heat and of the medians.", "An element's sites are numbered in the order in which the structure lists them.", "Wavevectors q are in the reciprocal axes of the conventional cell.", "The remaining notes are on the crystal's structure and ground state.", "The gap in r²SCAN is typically 20 to 30% too narrow, by our tests."], "caution": "Some of these results are doubtful; see the notes after them.", "values": {"conductivity_W_per_m_K": 1.4, "conductivity_by_axis_W_per_m_K": {"a": 1.5, "b": 1.5, "c": 1.2}, "isotopically_pure_conductivity_W_per_m_K": 1.4, "conductivity_in_100_nm_grains_W_per_m_K": 1.4, "conductivity_by_axis_within_one_100_nm_grain_W_per_m_K": {"a": 1.4, "b": 1.4, "c": 1.2}, "frequency_below_which_heat_is_carried_in_100_nm_grains_cm-1": {"50%": 62, "90%": 258}, "percent_of_heat_by_the_lowest_three_branches_in_100_nm_grains": 55, "lattice_thermal_diffusivity_mm2_per_s": 0.51, "isochoric_heat_capacity_MJ_per_m3_K": 2.8, "heat_carriers": {"median_free_path_nm": 4.6, "median_speed_km_per_s": 3.0, "median_lifetime_ps": 1.5, "percent_of_heat_capacity_that_carries_half_the_heat": 0.62}, "frequency_below_which_heat_is_carried_cm-1": {"50%": 58, "90%": 240}, "percent_of_heat_by_frequency_cm-1": {"0 to 50": 41, "50 to 100": 32, "100 to 150": 9, "150 to 200": 6, "200 to 250": 4, "250 to 300": 2, "300 to 350": 1, "350 to 400": 2, "over 400": 4}, "percent_of_heat_by_branch": {"1": 16, "2": 34, "3": 9, "4": 6, "5": 4, "6": 3, "7 to 114": 29}, "modes_that_carry_the_most_heat": [{"branch": 2, "at": "q = (1/7, 0, 0)", "equivalent_wavevectors": 2, "frequency_cm-1": 26, "speed_km_per_s": 3.6, "lifetime_ps": 18, "percent_of_heat": 6.3}, {"branch": 2, "at": "q = (0, 1/7, 0)", "equivalent_wavevectors": 2, "frequency_cm-1": 25, "speed_km_per_s": 3.7, "lifetime_ps": 12, "percent_of_heat": 4.2}, {"branch": 2, "at": "q = (1/7, 1/7, 0)", "equivalent_wavevectors": 2, "frequency_cm-1": 32, "speed_km_per_s": 3.5, "lifetime_ps": 7.9, "percent_of_heat": 2.8}, {"branch": 4, "at": "q = (1/7, 1/7, 0)", "equivalent_wavevectors": 2, "frequency_cm-1": 56, "speed_km_per_s": 5.8, "lifetime_ps": 2.4, "percent_of_heat": 2.3}, {"branch": 3, "at": "q = (0, 1/7, 0)", "equivalent_wavevectors": 2, "frequency_cm-1": 43, "speed_km_per_s": 5.7, "lifetime_ps": 2.4, "percent_of_heat": 2.1}, {"branch": 2, "at": "q = (0, 1/7, 1/3)", "equivalent_wavevectors": 2, "frequency_cm-1": 44, "speed_km_per_s": 3.6, "lifetime_ps": 4.2, "percent_of_heat": 1.9}, {"branch": 2, "at": "q = (1/7, 0, 1/3)", "equivalent_wavevectors": 2, "frequency_cm-1": 44, "speed_km_per_s": 3.7, "lifetime_ps": 3.7, "percent_of_heat": 1.8}, {"branch": 1, "at": "q = (0, 1/7, 0)", "equivalent_wavevectors": 2, "frequency_cm-1": 20, "speed_km_per_s": 3.4, "lifetime_ps": 5.5, "percent_of_heat": 1.8}], "heat_capacity_weighted_anharmonic_linewidth_percent_of_frequency": 6.9, "cubic_forces_at_classical_thermal_displacements_percent_of_harmonic": 23, "four_phonon_percent_of_heat_carrying_phonons_scattering": 22, "tunnelling_percent_of_conductivity": 59}, "structure": {"cell": {"a": 6.96, "b": 6.981, "c": 11.019, "alpha": 85.45, "beta": 84.47, "gamma": 77.53}, "sites": [["Ca", "2i", 0.0032, 0.0325, 0.2431], ["Ca", "2i", 0.0747, 0.4506, 0.7536], ["Ca", "2i", 0.2887, 0.7009, 0.0044], ["Ca", "2i", 0.318, 0.6743, 0.4931], ["Ca", "2i", 0.4596, 0.0947, 0.7681], ["Ge", "2i", 0.1939, 0.1828, 0.4636], ["Ge", "2i", 0.2059, 0.2142, 0.0159], ["Ge", "2i", 0.4542, 0.4263, 0.2675], ["O", "2i", 0.0107, 0.6859, 0.8946], ["O", "2i", 0.0251, 0.7118, 0.6051], ["O", "2i", 0.1319, 0.1533, 0.8766], ["O", "2i", 0.1645, 0.1579, 0.621], ["O", "2i", 0.248, 0.5779, 0.2117], ["O", "2i", 0.2834, 0.9664, 0.3873], ["O", "2i", 0.2924, 0.9941, 0.1025], ["O", "2i", 0.3658, 0.3414, 0.4237], ["O", "2i", 0.3742, 0.3612, 0.9633], ["O", "2i", 0.3991, 0.7788, 0.7956], ["O", "2i", 0.4085, 0.4274, 0.6696]], "relaxed_in": "r²SCAN", "starting_structure": "a measured one from the Crystallography Open Database"}, "ground_state": {"method": "r²SCAN", "program": "dft", "energy_above_hull_meV_per_atom": 10, "magnetic_order": "none"}, "notes_on_the_results": {"notes": ["The conductivity would be 14% higher without four-phonon scattering, and unchanged in the relaxation-time approximation.", "Our own correction for the longest sound waves, which phono3py's mesh samples poorly, gives 6% of the conductivity.", "The grains' walls are taken to scatter every phonon. The conductivity in grains includes 0.84 W/(m K) of tunnelling, which was calculated again with the walls' scattering added to the modes' widths. The values by axis within one grain include tunnelling.", "Tunnelling isn't calculated again for the mean values without four-phonon scattering and with one isotope of each element, but is held at 0.84 W/(m K).", "By the fitted force constants, the lowest optical mode at Γ is 32 cm⁻¹, with 41% of its kinetic energy on Ca (14% on Ca4), 33% on Ge (25% on Ge3) and 26% on O; and the lowest mode of the waves that double the cell, at q = (0, 0, 1/2), is 28 cm⁻¹, with 37% of its kinetic energy on Ge (19% on Ge3 and 17% on Ge1), 33% on Ca (13% on Ca5 and 11% on Ca2) and 30% on O. Under 40 cm⁻¹ the fit can be off by tens of cm⁻¹, and can hide a weak instability. A mode can be low because its atoms are heavy, so these shares needn't show which atom is held most loosely.", "At 600 K its phonons are strongly damped. Heat then also shifts their frequencies, which is left out, and can change the value by a third or more.", "A separate calculation of its harmonic spectrum, by frozen waves, found no imaginary mode at its own wavevectors."]}, "run_times": {"this_property": ["Drawing of randomly displaced supercells: 8 s on 4 vCPUs (Intel Xeon).", "r²SCAN single point, 146 runs: from 11 s (114 atoms, 2 k-points) to 89 s (190 atoms, 6 k-points) on 16 vCPUs (AMD EPYC), summing to 60 min.", "r²SCAN DFPT permittivity and Born charges with their ground state (38 atoms, 18 k-points, further k-points of its own for the field's response): 39 s on 16 vCPUs (AMD EPYC).", "phono3py and FourPhonon, phonon Boltzmann transport with three-phonon scattering and randomly sampled four-phonon processes, after a fit of force constants to given forces (38 atoms, 147 three-phonon q-points): 49 min on 32 vCPUs (Intel Xeon).", "Together these used 42 vCPU-hours."]}}